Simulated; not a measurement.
{"material": "amorphous Zn₆₄Al₃₆ oxide", "family": "amorphous oxide semiconductors", "design": {"base": "Zn", "second": "Al", "second_percent": 36, "third": null, "third_percent": 0, "fourth": null, "fourth_percent": 0}, "nominal_atomic_percent": {"Al": 16.51, "O": 54.13, "Zn": 29.36}, "method": "The learned potential PET-MAD-S 1.6 cooled 6 melts of about 97 atoms (starting temperature 3000 to 3400 K) at 66 to 75 K/ps, with its pressure corrected to DFT's, to 45% of their starting temperature, and then to 300 K in a few ps. r²SCAN+rVV10 then relaxed each glass's atoms and volume at 0 K. Springs kept the hot anions from pairing. So fast a quench leaves more disorder than a real glass has, and the composition may really crystallise or unmix. VASP then calculated the cells in r²SCAN+rVV10 at one k-point, without spin. A cell counts as relaxed if no force is over 0.15 eV/Å. A learned potential proposes how the ions follow a strain or a field, and directions in which it slides are pinned. That can leave one cell's modulus a fifth too high. The moduli are Voigt's averages, an upper bound. Neighbours are counted within 1.32 times the cation's usual distance to its three nearest anions, and their means are over the cations. The mean bond length averages each kind of bond's median. The formation energy is from the elements' crystals and molecules, whose runs had their own cutoff and k-meshes, with no correction. The electrons' responses are plain r²SCAN's. The spectrum is of independent electrons on a finer mesh, with the empty bands raised by HSE06's shift. Tauc's line is fitted where α is 30,000 to 200,000 per cm, and no gap is given where it ends well below the cells' lowest transitions. The index is at 633 nm, from ε∞ in a finite field, with that spectrum's dispersion.", "check_against_measurements": {"summary": "Against measurements on dense films and bulk glasses of oxides and oxynitrides, this method's mean error, and its root-mean-square error in a change, were: density 1% low and 5% (45 cases); Young's modulus 18% low and 21% (29 cases); index 1% high and 3% (34 cases); dielectric constant κ 3% low and 37% (76 cases); Tauc gap 13% low and 23% (31 cases, and 1 with no value). Over amorphous materials of all sorts, they were 1% high and 2% for 50 bond lengths, and 1% high and 13% for 53 coordination numbers. No formation energy or thermal conductivity was compared.", "properties": {"density": {"bar": "met", "least_change_taken_as_resolved": "12%"}, "Young's modulus": {"bar": "missed, with an error in a change of 21% (23% among films), against a bar of 11% and 64% for predicting no change", "least_change_taken_as_resolved": "26%"}, "refractive index": {"bar": "missed, with an error in a change of 4.1% among films, against a bar of 3.5% and 19% for predicting no change", "least_change_taken_as_resolved": "7%"}, "dielectric constant κ": {"bar": "missed, with an error in a change of 37% (45% among films), against a bar of 15% and 90% for predicting no change", "least_change_taken_as_resolved": "57%"}, "mean bond length": {"bar": "missed, with an error in a change of 2.7% among films, against a bar of 2% and 22% for predicting no change", "least_change_taken_as_resolved": "4%"}, "mean coordination number": {"bar": "missed, with an error in a change of 13% (15% among films), against a bar of 10% and 69% for predicting no change", "least_change_taken_as_resolved": "17%"}}}, "density_g_per_cm3": {"mean": 4.417, "standard_error": 0.074, "cells": 6}, "youngs_modulus_gpa": {"mean": 96.678, "standard_error": 4.574, "cells": 6}, "refractive_index": {"mean": 1.817, "standard_error": 0.011, "cells": 4}, "static_dielectric_constant": {"mean": 9.837, "standard_error": 0.586, "cells": 4}, "mean_coordination": {"mean": 4.138, "standard_error": 0.046, "cells": 6}, "mean_bond_length_angstrom": {"mean": 1.908, "standard_error": 0.004, "cells": 6}, "formation_energy_ev_per_atom": {"mean": -2.212, "standard_error": 0.005, "cells": 6}, "reuss_lower_bound_on_youngs_modulus_gpa": 84.318, "neighbours": {"Al": {"O": {"number": 4.188, "median_distance_angstrom": 1.772}}, "O": {"Al": {"number": 1.272, "median_distance_angstrom": 1.772}, "Zn": {"number": 2.237, "median_distance_angstrom": 1.985}}, "Zn": {"O": {"number": 4.11, "median_distance_angstrom": 1.985}}}, "notes_on_the_results": {"remarks": ["HSE06's highest filled and lowest empty levels at Γ, which may be a defect's, lie 3.28, 3.43, 3.62, 3.44 eV apart in the cells. It puts the six levels on each side of the gap 1.31 eV further apart, on average, than r²SCAN does.", "No Tauc gap is given, since the fitted line ends below the cells' lowest transitions.", "The cells' own indices are 1.835, 1.829, 1.788, 1.816, and those cells' mean density is 4.338 g/cm³."]}, "run_times": ["melt and quench on the learned potential PET-MAD-S 1.6 (with VASP's single points, to correct its pressure), 6 runs (96 to 98 atoms): 1,553 to 3,204 s each on 16 vCPUs (AMD EPYC, Intel Xeon).", "r²SCAN+rVV10 relaxation in VASP, 6 runs (96 to 98 atoms): 612 to 2,381 s each on 16 vCPUs (AMD EPYC, Intel Xeon).", "r²SCAN response to a field in VASP, 4 runs (96 to 98 atoms): 1,398 to 2,288 s each on 16 vCPUs (AMD EPYC).", "r²SCAN+rVV10 force constants in VASP, 4 runs (96 to 98 atoms): 1,053 to 1,606 s each on 16 vCPUs (AMD EPYC).", "r²SCAN+rVV10 elastic constants in VASP, 6 runs (96 to 98 atoms): 1,894 to 4,819 s each on 16 vCPUs (AMD EPYC, Intel Xeon).", "HSE06 levels in VASP, 4 runs (96 to 98 atoms): 170 to 257 s each on 16 vCPUs (AMD EPYC, Intel Xeon).", "r²SCAN optical spectrum in VASP, 4 runs (96 to 98 atoms): 1,262 to 2,691 s each on 16 vCPUs (AMD EPYC)."]}